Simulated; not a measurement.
{"formula": "SnGeS3", "space_group": "P2_1/c", "property": "the gap, split-off energies, and Rashba and valley splittings of an insulator", "method": {"name": "a study of the band edges with spin–orbit coupling, starting from the crystal as relaxed in r²SCAN+rVV10", "program": "dft", "settings": {"functional": "r2SCAN"}, "run_in": "r²SCAN with spin–orbit coupling", "as_run": ["The DFT code calculated the crystal again in r²SCAN with spin–orbit coupling, self-consistently and with no atom moved."], "in_general": "The DFT code finds the band edges self-consistently with spin–orbit coupling, on the ground state's structure. A Rashba or other linear coefficient is half the slope at which the spins' branches part, from where time reversal joins them. In r²SCAN, split-off energies lie typically 5% under the measurements in Carrier and Wei (arXiv:cond-mat/0403409). One giant Rashba splitting matches Sakano's photoemission (arXiv:1205.3005). The gaps are too narrow. The DFT code gives the levels and spins. Our own scripts take their differences and slopes, and take the crystal field out of a split-off energy by Hopfield's model."}, "notes": ["The DFT code calculated the crystal again in r²SCAN with spin–orbit coupling, self-consistently and with no atom moved.", "The crystal has an inversion, which with time reversal keeps every level twofold, so no band's spins are split."], "structure": {"cell": {"a": 7.312, "b": 10.14, "c": 6.849, "beta": 105.2}, "sites": [["Sn", "4e", 0.1234, 0.0802, 0.2743], ["Ge", "4e", 0.3177, 0.7093, 0.4966], ["S", "4e", 0.0529, 0.6769, 0.9196], ["S", "4e", 0.2225, 0.5054, 0.415], ["S", "4e", 0.4907, 0.2159, 0.6873]], "relaxed_in": "r²SCAN+rVV10", "starting_structure": "a measured one from the Crystallography Open Database"}, "values": {"band_gap_with_spin–orbit_coupling_in_r²SCAN_in_eV": 1.65, "split-off_energy_of_the_valence_edge_in_r²SCAN_in_eV": null, "spin_splitting_at_the_valence_edge_in_r²SCAN_in_meV": 0, "linear_coefficient_of_the_valence_edge's_spin_splitting_in_r²SCAN_in_eV_Å": 0, "share_of_Rashba's_pattern_in_the_valence_edge's_spins_in_r²SCAN_in_%": 0, "share_of_the_valence_edge's_spins_on_one_axis_in_r²SCAN_in_%": null, "overall_share_of_the_valence_edge's_spins_on_one_axis_in_r²SCAN_in_%": null, "split-off_energy_of_the_conduction_edge_in_r²SCAN_in_eV": null, "spin_splitting_at_the_conduction_edge_in_r²SCAN_in_meV": 0, "linear_coefficient_of_the_conduction_edge's_spin_splitting_in_r²SCAN_in_eV_Å": 0, "share_of_Rashba's_pattern_in_the_conduction_edge's_spins_in_r²SCAN_in_%": 0, "share_of_the_conduction_edge's_spins_on_one_axis_in_r²SCAN_in_%": null, "overall_share_of_the_conduction_edge's_spins_on_one_axis_in_r²SCAN_in_%": null, "valley_splitting_of_the_valence_edge_in_r²SCAN_in_meV": 0}, "notes_on_the_results": {"notes": ["Band gap with the coupling: 1.65 eV, indirect, from the zone-boundary point k = (0.5, 0, 0) to Γ, against 1.66 eV without it. Here k is in the reciprocal axes of the conventional cell.", "Without the coupling, the conduction edge at Γ has three levels within 154 meV. With it, the second pair of levels there lies 107 meV higher than the first, and the third 152 meV higher. The closest fit to one threefold level has a split-off energy of 25 meV. That doesn't count as a value, since the fit misses one of the levels by 6.1 meV.", "Without the coupling, the valence edge isn't a threefold level that lies clear of the other bands, so it gets no split-off energy."]}, "run_times": {"this_calculation": ["r²SCAN single point (20 atoms, 20 k-points): 8 s on 4 vCPUs (AMD EPYC).", "r²SCAN single point (20 atoms, 90 k-points): 15 s on 16 vCPUs (AMD EPYC).", "r²SCAN single point with band energies, 2 runs (20 atoms, 20 k-points): 9 s (bands at 30 k-points) and 16 s (bands at 78 k-points) on 16 vCPUs (AMD EPYC).", "r²SCAN single point with band energies (20 atoms, 20 k-points, bands at 10 k-points): 10 s on 4 vCPUs (AMD EPYC).", "r²SCAN+SOC single point with band energies (20 atoms, 20 k-points, with a search for the band edges over many further k-points): 21 s on 16 vCPUs (AMD EPYC).", "Together these used 17 vCPU-minutes."]}}